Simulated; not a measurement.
{"series": "the O vacancy in a stack of amorphous La₂O₃ on amorphous HfO₂, by its depth at interface 2, amorphous La₂O₃ over amorphous HfO₂", "what_changes": "its depth, and with it the local bonds and strain, and the potential of any built-in field, which in a glass is an accident of this small cell", "about": "These values are gathered from the members' own records, and the series may have further members that aren't given here. A pair of members is compared in the methods that have both. The methods disagree on it if two put it in opposite orders, each by more than any stated margin, and it's otherwise too close to tell if one is within that margin. Signs are counted likewise. A percentage is null where the mean size is within the margin. Agreement between methods doesn't show that they're right.", "quantities": [{"quantity": "the level +2/+1, in eV over the valence edge of amorphous La₂O₃", "methods_and_checks": ["Plane-wave PAW DFT, with waves that fade out about a cutoff of 510 eV and end at 561, the one k-point (¼, ¼, ¼) and 0.01 eV of Gaussian smearing. The meta-GGA r²SCAN and the screened hybrid HSE06 each relaxed all the atoms, at a fixed lattice. Each cell is a periodic stack of 200 to 350 atoms or so, and a charge's images are corrected for in a model of layered dielectrics. Each charge has the lowest form that a search found near that site with the charge kept at the defect. Where a level lies outside the stack's gap, one of its charges is only metastable, and may lie several eV over a form that gives its carrier to the bands. A layer's band edges are calculated apart, in the same functional on a k-mesh, and lined up by the potential at its inner atoms. They are the bulk material's, and lack a thin layer's confinement, though a monolayer's are those of the lone sheet. A crystal's have r²SCAN's shift from spin–orbit coupling, which nothing else has, and a glass's lie in the tails of its bands. Against 10 measured levels of dangling bonds at Si and SiC under SiO₂, HSE06 was 0.58 eV off on average (28% of the gap). That failed our check, as it did no better between like cases than predicting no change. On Si its +1/0 levels were on average 0.31 eV too low (28%), and its 0/−1 levels 0.13 eV too high (12%). On SiC those of a C adatom over a second-layer C, which may not be the measured centre, were 2.01 eV too high (62%). Against 46 measured levels of main-group defects in bulk crystals, placed in the middle of such stacks' channels, HSE06 gave a value for 43, and was 0.13 eV off on average (7% of the gap). That missed our marks, but beat predicting no change between like cases. Against 24 measured levels of transition metals placed likewise, HSE06 was 0.18 eV off on average (13% of the gap). That passed our check. Against 9 measured levels in insulators, which are less surely assigned, HSE06 gave a value for 7, and was 0.54 eV off on average (8% of the insulator's calculated gap), mostly too low. That missed our marks, but beat predicting no change between like cases. Against 36 measured valence offsets at insulators, HSE06 was 0.73 eV off on average (36% of their size), mostly too low. That missed our marks, but beat predicting no change between like cases. HSE06's isotropic hyperfine couplings were a median of 22% from 9 measured ones. That missed our marks, but beat predicting no change between like cases. No vacancy was annealed. An ionic glass can close up around an ionised one, so charge +2 may reach lower forms, which would raise its levels. In two bulk cells of amorphous IGZO, anneals gained 0.5 to 0.9 eV, though much of that may have been the glass's own ageing."], "members": [{"member": "5.2 Å into the amorphous HfO₂ from interface 2, amorphous La₂O₃ over amorphous HfO₂ (at O177, which was bonded to three Hf)", "note": "In HSE06 these two charges are never the lowest together. In HSE06 these atoms have left their sites in the clean stack, by up to 1.8 Å: in charge +2 and +1, Hf126. The energies and levels of such a charge include that rearrangement. In charge 0 the atoms ended in different forms in HSE06 and r²SCAN, so part of their difference is one of structure. In a cell of twice the area, charge 0 relaxed to other bonds, which is part of its change there. In HSE06's charge +2 the atoms that have moved or rebonded reach nearly or right across the cell, so that form may need its own periodic images. A cell of twice the area gave no check of it.", "HSE06": 3.87, "HISS": 4.38, "TASK": 3.62, "r²SCAN": 3.13}, {"member": "4.1 Å into the amorphous HfO₂ from interface 2, amorphous La₂O₃ over amorphous HfO₂ (at O203, which was bonded to three Hf)", "note": "In r²SCAN charge +2 lies 1.17 eV lower, by its relaxation alone, once the defect has moved to a site nearby, which isn't counted here.", "HSE06": 2.86, "HISS": 3.34, "TASK": 2.64, "r²SCAN": 2.17}, {"member": "3.2 Å into the amorphous HfO₂ from interface 2, amorphous La₂O₃ over amorphous HfO₂ (at O201, which was bonded to three Hf)", "note": "In HSE06 these two charges are never the lowest together. In charge +2, −1 and −2 the atoms ended in different forms in HSE06 and r²SCAN, so part of their difference is one of structure. A cell of twice the area moves HSE06's energy of charge +2 by +0.23 eV, so the values aren't converged to better than that.", "HSE06": 3.47, "HISS": 4.01, "TASK": 3.02, "r²SCAN": 2.67}, {"member": "2.2 Å into the amorphous HfO₂ from interface 2, amorphous La₂O₃ over amorphous HfO₂ (at O141, which was bonded to four Hf)", "note": "In HSE06 these two charges are never the lowest together. In HSE06's charge +2 every held start rebonded, so that the defect left the site at which it was made, or spread into the glass. A level to a charge that stayed includes that rearrangement, which needn't be undone when the carrier returns. In charge +2 and −2 the atoms ended in different forms in HSE06 and r²SCAN, so part of their difference is one of structure. In a cell of twice the area, charge +2 relaxed to other bonds, which is part of its change there.", "HSE06": 3.95, "HISS": 4.49, "TASK": 3.24, "r²SCAN": 3.18}, {"member": "1.2 Å into the amorphous HfO₂ from interface 2, amorphous La₂O₃ over amorphous HfO₂ (at O175, which was bonded to three Hf and one La)", "note": "In HSE06 these two charges are never the lowest together.", "HSE06": 4.11, "HISS": 4.66, "TASK": 4.01, "r²SCAN": 3.38}, {"member": "0.4 Å into the amorphous HfO₂ from interface 2, amorphous La₂O₃ over amorphous HfO₂ (at O60, which was bonded to three Hf and one La)", "note": "In HSE06 these two charges are never the lowest together. In charge −2 the atoms ended in different forms in HSE06 and r²SCAN, so part of their difference is one of structure. In a cell of twice the area, charge +2 relaxed to other bonds, which is part of its change there. In HSE06's charge +1 and −2 the atoms that have moved or rebonded reach nearly or right across the cell, so that form may need its own periodic images. ", "HSE06": 3.82, "HISS": 4.32, "TASK": 3.41, "r²SCAN": 3.09}, {"member": "0.4 Å into the amorphous La₂O₃ from interface 2, amorphous La₂O₃ over amorphous HfO₂ (at O161, which was bonded to three La and one Hf)", "note": "In HSE06's charge +2 every held start rebonded, so that the defect left the site at which it was made, or spread into the glass. A level to a charge that stayed includes that rearrangement, which needn't be undone when the carrier returns.", "HSE06": 3.29, "HISS": 3.79, "TASK": 2.87, "r²SCAN": 2.56}, {"member": "1.5 Å into the amorphous La₂O₃ from interface 2, amorphous La₂O₃ over amorphous HfO₂ (at O54, which was bonded to two La and one Hf)", "HSE06": 3.78, "HISS": 4.25, "TASK": 3.35, "r²SCAN": 2.96}, {"member": "2.3 Å into the amorphous La₂O₃ from interface 2, amorphous La₂O₃ over amorphous HfO₂ (at O168, which was bonded to four La)", "note": "In r²SCAN the search found a lower electronic state for charge −2, whose energy is given without a relaxation of its own. In HSE06's charge +2 and 0 every held start rebonded, so that the defect left the site at which it was made, or spread into the glass. A level to a charge that stayed includes that rearrangement, which needn't be undone when the carrier returns. In HSE06's charge +2, −1 and −2 the atoms that have moved or rebonded reach nearly or right across the cell, so that form may need its own periodic images. A cell of twice the area gave no check of it.", "HSE06": 3.57, "HISS": 4.07, "TASK": 3.25, "r²SCAN": 2.83}, {"member": "3.5 Å into the amorphous La₂O₃ from interface 2, amorphous La₂O₃ over amorphous HfO₂ (at O197, which was bonded to four La)", "note": "In HSE06 the search found a lower electronic state for charge 0, whose energy is given without a relaxation of its own. In r²SCAN the search found a lower electronic state for charge 0, whose energy is given without a relaxation of its own. In r²SCAN charge +2 lies 0.40 eV lower, by its relaxation alone, once the defect has moved to a site nearby, which isn't counted here. In HSE06 these atoms have left their sites in the clean stack, by up to 2.3 Å: in charge 0, O59. The energies and levels of such a charge include that rearrangement. In HSE06's charge 0 the stack has rebonded well beyond the defect, and an atom over 5 Å away has moved by over 1 Å. Its energy and levels include that rearrangement. In HSE06's charge +2 and 0 the atoms that have moved or rebonded reach nearly or right across the cell, so that form may need its own periodic images. ", "HSE06": 3.65, "HISS": 4.15, "TASK": 3.22, "r²SCAN": 2.87}, {"member": "4.5 Å into the amorphous La₂O₃ from interface 2, amorphous La₂O₃ over amorphous HfO₂ (at O159, which was bonded to four La)", "note": "In r²SCAN the search found a lower electronic state for charge 0, whose energy is given without a relaxation of its own. In charge +2 and +1 the atoms ended in different forms in HSE06 and r²SCAN, so part of their difference is one of structure. A cell of twice the area moves HSE06's energy of charge +2 by -0.20 eV, so the values aren't converged to better than that. In a cell of twice the area, charge +2 relaxed to other bonds, which is part of its change there.", "HSE06": 3.18, "HISS": 3.64, "TASK": 2.73, "r²SCAN": 2.49}, {"member": "5.8 Å into the amorphous La₂O₃ from interface 2, amorphous La₂O₃ over amorphous HfO₂ (at O181, which was bonded to four La)", "note": "In HSE06 the search found a lower electronic state for charge 0, whose energy is given without a relaxation of its own. In r²SCAN the search found a lower electronic state for charge 0, whose energy is given without a relaxation of its own. In HSE06 these atoms have left their sites in the clean stack, by up to 2.0 Å: in charge 0, O47. The energies and levels of such a charge include that rearrangement. In HSE06's charge +2 and 0 the stack has rebonded well beyond the defect, and an atom over 5 Å away has moved by over 1 Å. Its energy and levels include that rearrangement. In HSE06's charge +2, +1 and 0 the atoms that have moved or rebonded reach nearly or right across the cell, so that form may need its own periodic images. ", "HSE06": 3.34, "HISS": 3.79, "TASK": 2.87, "r²SCAN": 2.6}], "agreement": {"margin": 0.05, "HISS against HSE06": {"on_each_member's_sign": {"agree": 12, "disagree": 0}, "on_each_pair's_order": {"agree": 63, "disagree": 0, "too_close_to_tell": 3}, "mean_difference": 0.5, "mean_absolute_difference_as_percent_of_the_mean_size": 14.0, "mean_absolute_difference_in_changes_between_members_as_percent_of_their_mean_size": 8.7}, "TASK against HSE06": {"on_each_member's_sign": {"agree": 12, "disagree": 0}, "on_each_pair's_order": {"agree": 57, "disagree": 3, "too_close_to_tell": 6}, "mean_difference": -0.388, "mean_absolute_difference_as_percent_of_the_mean_size": 10.9, "mean_absolute_difference_in_changes_between_members_as_percent_of_their_mean_size": 39.4}, "r²SCAN against HSE06": {"on_each_member's_sign": {"agree": 12, "disagree": 0}, "on_each_pair's_order": {"agree": 61, "disagree": 0, "too_close_to_tell": 5}, "mean_difference": -0.747, "mean_absolute_difference_as_percent_of_the_mean_size": 20.9, "mean_absolute_difference_in_changes_between_members_as_percent_of_their_mean_size": 10.7}}}, {"quantity": "the level +2/0, in eV over the valence edge of amorphous La₂O₃", "methods_and_checks": ["Plane-wave PAW DFT, with waves that fade out about a cutoff of 510 eV and end at 561, the one k-point (¼, ¼, ¼) and 0.01 eV of Gaussian smearing. The meta-GGA r²SCAN and the screened hybrid HSE06 each relaxed all the atoms, at a fixed lattice. Each cell is a periodic stack of 200 to 350 atoms or so, and a charge's images are corrected for in a model of layered dielectrics. Each charge has the lowest form that a search found near that site with the charge kept at the defect. Where a level lies outside the stack's gap, one of its charges is only metastable, and may lie several eV over a form that gives its carrier to the bands. A layer's band edges are calculated apart, in the same functional on a k-mesh, and lined up by the potential at its inner atoms. They are the bulk material's, and lack a thin layer's confinement, though a monolayer's are those of the lone sheet. A crystal's have r²SCAN's shift from spin–orbit coupling, which nothing else has, and a glass's lie in the tails of its bands. Against 10 measured levels of dangling bonds at Si and SiC under SiO₂, HSE06 was 0.58 eV off on average (28% of the gap). That failed our check, as it did no better between like cases than predicting no change. On Si its +1/0 levels were on average 0.31 eV too low (28%), and its 0/−1 levels 0.13 eV too high (12%). On SiC those of a C adatom over a second-layer C, which may not be the measured centre, were 2.01 eV too high (62%). Against 46 measured levels of main-group defects in bulk crystals, placed in the middle of such stacks' channels, HSE06 gave a value for 43, and was 0.13 eV off on average (7% of the gap). That missed our marks, but beat predicting no change between like cases. Against 24 measured levels of transition metals placed likewise, HSE06 was 0.18 eV off on average (13% of the gap). That passed our check. Against 9 measured levels in insulators, which are less surely assigned, HSE06 gave a value for 7, and was 0.54 eV off on average (8% of the insulator's calculated gap), mostly too low. That missed our marks, but beat predicting no change between like cases. Against 36 measured valence offsets at insulators, HSE06 was 0.73 eV off on average (36% of their size), mostly too low. That missed our marks, but beat predicting no change between like cases. HSE06's isotropic hyperfine couplings were a median of 22% from 9 measured ones. That missed our marks, but beat predicting no change between like cases. No vacancy was annealed. An ionic glass can close up around an ionised one, so charge +2 may reach lower forms, which would raise its levels. In two bulk cells of amorphous IGZO, anneals gained 0.5 to 0.9 eV, though much of that may have been the glass's own ageing."], "members": [{"member": "5.2 Å into the amorphous HfO₂ from interface 2, amorphous La₂O₃ over amorphous HfO₂ (at O177, which was bonded to three Hf)", "note": "In HSE06 these atoms have left their sites in the clean stack, by up to 1.8 Å: in charge +2 and +1, Hf126. The energies and levels of such a charge include that rearrangement. In charge 0 the atoms ended in different forms in HSE06 and r²SCAN, so part of their difference is one of structure. In a cell of twice the area, charge 0 relaxed to other bonds, which is part of its change there. In HSE06's charge +2 the atoms that have moved or rebonded reach nearly or right across the cell, so that form may need its own periodic images. A cell of twice the area gave no check of it.", "HSE06": 3.65, "HISS": 4.14, "TASK": 3.36, "r²SCAN": 2.96}, {"member": "3.2 Å into the amorphous HfO₂ from interface 2, amorphous La₂O₃ over amorphous HfO₂ (at O201, which was bonded to three Hf)", "note": "In charge +2, −1 and −2 the atoms ended in different forms in HSE06 and r²SCAN, so part of their difference is one of structure. A cell of twice the area moves HSE06's energy of charge +2 by +0.23 eV, so the values aren't converged to better than that.", "HSE06": 3.46, "HISS": 3.99, "TASK": 3.14, "r²SCAN": 2.74}, {"member": "2.2 Å into the amorphous HfO₂ from interface 2, amorphous La₂O₃ over amorphous HfO₂ (at O141, which was bonded to four Hf)", "note": "In HSE06's charge +2 every held start rebonded, so that the defect left the site at which it was made, or spread into the glass. A level to a charge that stayed includes that rearrangement, which needn't be undone when the carrier returns. In charge +2 and −2 the atoms ended in different forms in HSE06 and r²SCAN, so part of their difference is one of structure. In a cell of twice the area, charge +2 relaxed to other bonds, which is part of its change there.", "HSE06": 3.59, "HISS": 4.14, "TASK": 2.99, "r²SCAN": 2.88}, {"member": "1.2 Å into the amorphous HfO₂ from interface 2, amorphous La₂O₃ over amorphous HfO₂ (at O175, which was bonded to three Hf and one La)", "HSE06": 3.98, "HISS": 4.54, "TASK": 3.76, "r²SCAN": 3.29}, {"member": "0.4 Å into the amorphous HfO₂ from interface 2, amorphous La₂O₃ over amorphous HfO₂ (at O60, which was bonded to three Hf and one La)", "note": "In charge −2 the atoms ended in different forms in HSE06 and r²SCAN, so part of their difference is one of structure. In a cell of twice the area, charge +2 relaxed to other bonds, which is part of its change there. In HSE06's charge +1 and −2 the atoms that have moved or rebonded reach nearly or right across the cell, so that form may need its own periodic images. ", "HSE06": 3.67, "HISS": 4.2, "TASK": 3.19, "r²SCAN": 2.94}], "agreement": {"margin": 0.05, "HISS against HSE06": {"on_each_member's_sign": {"agree": 5, "disagree": 0}, "on_each_pair's_order": {"agree": 8, "disagree": 0, "too_close_to_tell": 2}, "mean_difference": 0.532, "mean_absolute_difference_as_percent_of_the_mean_size": 14.5, "mean_absolute_difference_in_changes_between_members_as_percent_of_their_mean_size": 14.3}, "TASK against HSE06": {"on_each_member's_sign": {"agree": 5, "disagree": 0}, "on_each_pair's_order": {"agree": 7, "disagree": 1, "too_close_to_tell": 2}, "mean_difference": -0.382, "mean_absolute_difference_as_percent_of_the_mean_size": 10.4, "mean_absolute_difference_in_changes_between_members_as_percent_of_their_mean_size": 84.8}, "r²SCAN against HSE06": {"on_each_member's_sign": {"agree": 5, "disagree": 0}, "on_each_pair's_order": {"agree": 9, "disagree": 0, "too_close_to_tell": 1}, "mean_difference": -0.708, "mean_absolute_difference_as_percent_of_the_mean_size": 19.3, "mean_absolute_difference_in_changes_between_members_as_percent_of_their_mean_size": 9.8}}}, {"quantity": "the level +1/0, in eV over the valence edge of amorphous La₂O₃", "methods_and_checks": ["Plane-wave PAW DFT, with waves that fade out about a cutoff of 510 eV and end at 561, the one k-point (¼, ¼, ¼) and 0.01 eV of Gaussian smearing. The meta-GGA r²SCAN and the screened hybrid HSE06 each relaxed all the atoms, at a fixed lattice. Each cell is a periodic stack of 200 to 350 atoms or so, and a charge's images are corrected for in a model of layered dielectrics. Each charge has the lowest form that a search found near that site with the charge kept at the defect. Where a level lies outside the stack's gap, one of its charges is only metastable, and may lie several eV over a form that gives its carrier to the bands. A layer's band edges are calculated apart, in the same functional on a k-mesh, and lined up by the potential at its inner atoms. They are the bulk material's, and lack a thin layer's confinement, though a monolayer's are those of the lone sheet. A crystal's have r²SCAN's shift from spin–orbit coupling, which nothing else has, and a glass's lie in the tails of its bands. Against 10 measured levels of dangling bonds at Si and SiC under SiO₂, HSE06 was 0.58 eV off on average (28% of the gap). That failed our check, as it did no better between like cases than predicting no change. On Si its +1/0 levels were on average 0.31 eV too low (28%), and its 0/−1 levels 0.13 eV too high (12%). On SiC those of a C adatom over a second-layer C, which may not be the measured centre, were 2.01 eV too high (62%). Against 46 measured levels of main-group defects in bulk crystals, placed in the middle of such stacks' channels, HSE06 gave a value for 43, and was 0.13 eV off on average (7% of the gap). That missed our marks, but beat predicting no change between like cases. Against 24 measured levels of transition metals placed likewise, HSE06 was 0.18 eV off on average (13% of the gap). That passed our check. Against 9 measured levels in insulators, which are less surely assigned, HSE06 gave a value for 7, and was 0.54 eV off on average (8% of the insulator's calculated gap), mostly too low. That missed our marks, but beat predicting no change between like cases. Against 36 measured valence offsets at insulators, HSE06 was 0.73 eV off on average (36% of their size), mostly too low. That missed our marks, but beat predicting no change between like cases. HSE06's isotropic hyperfine couplings were a median of 22% from 9 measured ones. That missed our marks, but beat predicting no change between like cases. No vacancy was annealed. An ionic glass can close up around an ionised one, so charge +2 may reach lower forms, which would raise its levels. In two bulk cells of amorphous IGZO, anneals gained 0.5 to 0.9 eV, though much of that may have been the glass's own ageing."], "members": [{"member": "5.2 Å into the amorphous HfO₂ from interface 2, amorphous La₂O₃ over amorphous HfO₂ (at O177, which was bonded to three Hf)", "note": "In HSE06 these two charges are never the lowest together. In HSE06 these atoms have left their sites in the clean stack, by up to 1.8 Å: in charge +2 and +1, Hf126. The energies and levels of such a charge include that rearrangement. In charge 0 the atoms ended in different forms in HSE06 and r²SCAN, so part of their difference is one of structure. In a cell of twice the area, charge 0 relaxed to other bonds, which is part of its change there. In HSE06's charge +2 the atoms that have moved or rebonded reach nearly or right across the cell, so that form may need its own periodic images. A cell of twice the area gave no check of it.", "HSE06": 3.44, "HISS": 3.9, "TASK": 3.1, "r²SCAN": 2.78}, {"member": "4.1 Å into the amorphous HfO₂ from interface 2, amorphous La₂O₃ over amorphous HfO₂ (at O203, which was bonded to three Hf)", "note": "In r²SCAN charge +2 lies 1.17 eV lower, by its relaxation alone, once the defect has moved to a site nearby, which isn't counted here.", "HSE06": 3.15, "HISS": 3.66, "TASK": 2.91, "r²SCAN": 2.49}, {"member": "3.2 Å into the amorphous HfO₂ from interface 2, amorphous La₂O₃ over amorphous HfO₂ (at O201, which was bonded to three Hf)", "note": "In HSE06 these two charges are never the lowest together. In charge +2, −1 and −2 the atoms ended in different forms in HSE06 and r²SCAN, so part of their difference is one of structure. A cell of twice the area moves HSE06's energy of charge +2 by +0.23 eV, so the values aren't converged to better than that.", "HSE06": 3.45, "HISS": 3.97, "TASK": 3.26, "r²SCAN": 2.82}, {"member": "2.2 Å into the amorphous HfO₂ from interface 2, amorphous La₂O₃ over amorphous HfO₂ (at O141, which was bonded to four Hf)", "note": "In HSE06 these two charges are never the lowest together. In HSE06's charge +2 every held start rebonded, so that the defect left the site at which it was made, or spread into the glass. A level to a charge that stayed includes that rearrangement, which needn't be undone when the carrier returns. In charge +2 and −2 the atoms ended in different forms in HSE06 and r²SCAN, so part of their difference is one of structure. In a cell of twice the area, charge +2 relaxed to other bonds, which is part of its change there.", "HSE06": 3.22, "HISS": 3.78, "TASK": 2.74, "r²SCAN": 2.58}, {"member": "1.2 Å into the amorphous HfO₂ from interface 2, amorphous La₂O₃ over amorphous HfO₂ (at O175, which was bonded to three Hf and one La)", "note": "In HSE06 these two charges are never the lowest together.", "HSE06": 3.86, "HISS": 4.42, "TASK": 3.52, "r²SCAN": 3.21}, {"member": "0.4 Å into the amorphous HfO₂ from interface 2, amorphous La₂O₃ over amorphous HfO₂ (at O60, which was bonded to three Hf and one La)", "note": "In HSE06 these two charges are never the lowest together. In charge −2 the atoms ended in different forms in HSE06 and r²SCAN, so part of their difference is one of structure. In a cell of twice the area, charge +2 relaxed to other bonds, which is part of its change there. In HSE06's charge +1 and −2 the atoms that have moved or rebonded reach nearly or right across the cell, so that form may need its own periodic images. ", "HSE06": 3.51, "HISS": 4.09, "TASK": 2.96, "r²SCAN": 2.78}, {"member": "0.4 Å into the amorphous La₂O₃ from interface 2, amorphous La₂O₃ over amorphous HfO₂ (at O161, which was bonded to three La and one Hf)", "note": "In HSE06's charge +2 every held start rebonded, so that the defect left the site at which it was made, or spread into the glass. A level to a charge that stayed includes that rearrangement, which needn't be undone when the carrier returns.", "HSE06": 3.8, "HISS": 4.36, "TASK": 3.65, "r²SCAN": 3.14}, {"member": "1.5 Å into the amorphous La₂O₃ from interface 2, amorphous La₂O₃ over amorphous HfO₂ (at O54, which was bonded to two La and one Hf)", "HSE06": 3.99, "HISS": 4.47, "TASK": 3.91, "r²SCAN": 3.38}, {"member": "2.3 Å into the amorphous La₂O₃ from interface 2, amorphous La₂O₃ over amorphous HfO₂ (at O168, which was bonded to four La)", "note": "In r²SCAN the search found a lower electronic state for charge −2, whose energy is given without a relaxation of its own. In HSE06's charge +2 and 0 every held start rebonded, so that the defect left the site at which it was made, or spread into the glass. A level to a charge that stayed includes that rearrangement, which needn't be undone when the carrier returns. In HSE06's charge +2, −1 and −2 the atoms that have moved or rebonded reach nearly or right across the cell, so that form may need its own periodic images. A cell of twice the area gave no check of it.", "HSE06": 3.81, "HISS": 4.34, "TASK": 3.44, "r²SCAN": 3.09}, {"member": "3.5 Å into the amorphous La₂O₃ from interface 2, amorphous La₂O₃ over amorphous HfO₂ (at O197, which was bonded to four La)", "note": "In HSE06 the search found a lower electronic state for charge 0, whose energy is given without a relaxation of its own. In r²SCAN the search found a lower electronic state for charge 0, whose energy is given without a relaxation of its own. In r²SCAN charge +2 lies 0.40 eV lower, by its relaxation alone, once the defect has moved to a site nearby, which isn't counted here. In HSE06 these atoms have left their sites in the clean stack, by up to 2.3 Å: in charge 0, O59. The energies and levels of such a charge include that rearrangement. In HSE06's charge 0 the stack has rebonded well beyond the defect, and an atom over 5 Å away has moved by over 1 Å. Its energy and levels include that rearrangement. In HSE06's charge +2 and 0 the atoms that have moved or rebonded reach nearly or right across the cell, so that form may need its own periodic images. ", "HSE06": 3.7, "HISS": 4.17, "TASK": 4.49, "r²SCAN": 3.11}, {"member": "4.5 Å into the amorphous La₂O₃ from interface 2, amorphous La₂O₃ over amorphous HfO₂ (at O159, which was bonded to four La)", "note": "In r²SCAN the search found a lower electronic state for charge 0, whose energy is given without a relaxation of its own. In charge +2 and +1 the atoms ended in different forms in HSE06 and r²SCAN, so part of their difference is one of structure. A cell of twice the area moves HSE06's energy of charge +2 by -0.20 eV, so the values aren't converged to better than that. In a cell of twice the area, charge +2 relaxed to other bonds, which is part of its change there.", "HSE06": 4.04, "HISS": 4.53, "TASK": 4.06, "r²SCAN": 3.4}, {"member": "5.8 Å into the amorphous La₂O₃ from interface 2, amorphous La₂O₃ over amorphous HfO₂ (at O181, which was bonded to four La)", "note": "In HSE06 the search found a lower electronic state for charge 0, whose energy is given without a relaxation of its own. In r²SCAN the search found a lower electronic state for charge 0, whose energy is given without a relaxation of its own. In HSE06 these atoms have left their sites in the clean stack, by up to 2.0 Å: in charge 0, O47. The energies and levels of such a charge include that rearrangement. In HSE06's charge +2 and 0 the stack has rebonded well beyond the defect, and an atom over 5 Å away has moved by over 1 Å. Its energy and levels include that rearrangement. In HSE06's charge +2, +1 and 0 the atoms that have moved or rebonded reach nearly or right across the cell, so that form may need its own periodic images. ", "HSE06": 3.72, "HISS": 4.21, "TASK": 3.75, "r²SCAN": 3.06}], "agreement": {"margin": 0.05, "HISS against HSE06": {"on_each_member's_sign": {"agree": 12, "disagree": 0}, "on_each_pair's_order": {"agree": 60, "disagree": 0, "too_close_to_tell": 6}, "mean_difference": 0.517, "mean_absolute_difference_as_percent_of_the_mean_size": 14.2, "mean_absolute_difference_in_changes_between_members_as_percent_of_their_mean_size": 14.2}, "TASK against HSE06": {"on_each_member's_sign": {"agree": 12, "disagree": 0}, "on_each_pair's_order": {"agree": 48, "disagree": 12, "too_close_to_tell": 6}, "mean_difference": -0.158, "mean_absolute_difference_as_percent_of_the_mean_size": 8.2, "mean_absolute_difference_in_changes_between_members_as_percent_of_their_mean_size": 107.3}, "r²SCAN against HSE06": {"on_each_member's_sign": {"agree": 12, "disagree": 0}, "on_each_pair's_order": {"agree": 56, "disagree": 0, "too_close_to_tell": 10}, "mean_difference": -0.654, "mean_absolute_difference_as_percent_of_the_mean_size": 18.0, "mean_absolute_difference_in_changes_between_members_as_percent_of_their_mean_size": 13.0}}}, {"quantity": "the level 0/−1, in eV over the valence edge of amorphous La₂O₃", "methods_and_checks": ["Plane-wave PAW DFT, with waves that fade out about a cutoff of 510 eV and end at 561, the one k-point (¼, ¼, ¼) and 0.01 eV of Gaussian smearing. The meta-GGA r²SCAN and the screened hybrid HSE06 each relaxed all the atoms, at a fixed lattice. Each cell is a periodic stack of 200 to 350 atoms or so, and a charge's images are corrected for in a model of layered dielectrics. Each charge has the lowest form that a search found near that site with the charge kept at the defect. Where a level lies outside the stack's gap, one of its charges is only metastable, and may lie several eV over a form that gives its carrier to the bands. A layer's band edges are calculated apart, in the same functional on a k-mesh, and lined up by the potential at its inner atoms. They are the bulk material's, and lack a thin layer's confinement, though a monolayer's are those of the lone sheet. A crystal's have r²SCAN's shift from spin–orbit coupling, which nothing else has, and a glass's lie in the tails of its bands. Against 10 measured levels of dangling bonds at Si and SiC under SiO₂, HSE06 was 0.58 eV off on average (28% of the gap). That failed our check, as it did no better between like cases than predicting no change. On Si its +1/0 levels were on average 0.31 eV too low (28%), and its 0/−1 levels 0.13 eV too high (12%). On SiC those of a C adatom over a second-layer C, which may not be the measured centre, were 2.01 eV too high (62%). Against 46 measured levels of main-group defects in bulk crystals, placed in the middle of such stacks' channels, HSE06 gave a value for 43, and was 0.13 eV off on average (7% of the gap). That missed our marks, but beat predicting no change between like cases. Against 24 measured levels of transition metals placed likewise, HSE06 was 0.18 eV off on average (13% of the gap). That passed our check. Against 9 measured levels in insulators, which are less surely assigned, HSE06 gave a value for 7, and was 0.54 eV off on average (8% of the insulator's calculated gap), mostly too low. That missed our marks, but beat predicting no change between like cases. Against 36 measured valence offsets at insulators, HSE06 was 0.73 eV off on average (36% of their size), mostly too low. That missed our marks, but beat predicting no change between like cases. HSE06's isotropic hyperfine couplings were a median of 22% from 9 measured ones. That missed our marks, but beat predicting no change between like cases. No vacancy was annealed. An ionic glass can close up around an ionised one, so charge +2 may reach lower forms, which would raise its levels. In two bulk cells of amorphous IGZO, anneals gained 0.5 to 0.9 eV, though much of that may have been the glass's own ageing."], "members": [{"member": "5.2 Å into the amorphous HfO₂ from interface 2, amorphous La₂O₃ over amorphous HfO₂ (at O177, which was bonded to three Hf)", "note": "In HSE06 these atoms have left their sites in the clean stack, by up to 1.8 Å: in charge +2 and +1, Hf126. The energies and levels of such a charge include that rearrangement. In charge 0 the atoms ended in different forms in HSE06 and r²SCAN, so part of their difference is one of structure. In a cell of twice the area, charge 0 relaxed to other bonds, which is part of its change there. In HSE06's charge +2 the atoms that have moved or rebonded reach nearly or right across the cell, so that form may need its own periodic images. A cell of twice the area gave no check of it.", "HSE06": 4.08, "HISS": 4.65, "TASK": 3.64, "r²SCAN": 3.35}, {"member": "4.1 Å into the amorphous HfO₂ from interface 2, amorphous La₂O₃ over amorphous HfO₂ (at O203, which was bonded to three Hf)", "note": "In HSE06 these two charges are never the lowest together. In r²SCAN charge +2 lies 1.17 eV lower, by its relaxation alone, once the defect has moved to a site nearby, which isn't counted here.", "HSE06": 4.25, "HISS": 4.83, "TASK": 3.89, "r²SCAN": 3.48}, {"member": "3.2 Å into the amorphous HfO₂ from interface 2, amorphous La₂O₃ over amorphous HfO₂ (at O201, which was bonded to three Hf)", "note": "In charge +2, −1 and −2 the atoms ended in different forms in HSE06 and r²SCAN, so part of their difference is one of structure. A cell of twice the area moves HSE06's energy of charge +2 by +0.23 eV, so the values aren't converged to better than that.", "HSE06": 4.04, "HISS": 4.58, "TASK": 4.05, "r²SCAN": 3.35}, {"member": "2.2 Å into the amorphous HfO₂ from interface 2, amorphous La₂O₃ over amorphous HfO₂ (at O141, which was bonded to four Hf)", "note": "In HSE06 these two charges are never the lowest together. In HSE06's charge +2 every held start rebonded, so that the defect left the site at which it was made, or spread into the glass. A level to a charge that stayed includes that rearrangement, which needn't be undone when the carrier returns. In charge +2 and −2 the atoms ended in different forms in HSE06 and r²SCAN, so part of their difference is one of structure. In a cell of twice the area, charge +2 relaxed to other bonds, which is part of its change there.", "HSE06": 4.08, "HISS": 4.63, "TASK": 3.57, "r²SCAN": 3.32}, {"member": "0.4 Å into the amorphous HfO₂ from interface 2, amorphous La₂O₃ over amorphous HfO₂ (at O60, which was bonded to three Hf and one La)", "note": "In charge −2 the atoms ended in different forms in HSE06 and r²SCAN, so part of their difference is one of structure. In a cell of twice the area, charge +2 relaxed to other bonds, which is part of its change there. In HSE06's charge +1 and −2 the atoms that have moved or rebonded reach nearly or right across the cell, so that form may need its own periodic images. ", "HSE06": 4.16, "HISS": 4.75, "TASK": 3.74, "r²SCAN": 3.4}, {"member": "2.3 Å into the amorphous La₂O₃ from interface 2, amorphous La₂O₃ over amorphous HfO₂ (at O168, which was bonded to four La)", "note": "In HSE06 these two charges are never the lowest together. In r²SCAN the search found a lower electronic state for charge −2, whose energy is given without a relaxation of its own. In HSE06's charge +2 and 0 every held start rebonded, so that the defect left the site at which it was made, or spread into the glass. A level to a charge that stayed includes that rearrangement, which needn't be undone when the carrier returns. In HSE06's charge +2, −1 and −2 the atoms that have moved or rebonded reach nearly or right across the cell, so that form may need its own periodic images. A cell of twice the area gave no check of it.", "HSE06": 4.3, "HISS": 4.81, "TASK": 4.13, "r²SCAN": 3.41}], "agreement": {"margin": 0.05, "HISS against HSE06": {"on_each_member's_sign": {"agree": 6, "disagree": 0}, "on_each_pair's_order": {"agree": 11, "disagree": 0, "too_close_to_tell": 4}, "mean_difference": 0.557, "mean_absolute_difference_as_percent_of_the_mean_size": 13.4, "mean_absolute_difference_in_changes_between_members_as_percent_of_their_mean_size": 28.6}, "TASK against HSE06": {"on_each_member's_sign": {"agree": 6, "disagree": 0}, "on_each_pair's_order": {"agree": 9, "disagree": 2, "too_close_to_tell": 4}, "mean_difference": -0.315, "mean_absolute_difference_as_percent_of_the_mean_size": 7.7, "mean_absolute_difference_in_changes_between_members_as_percent_of_their_mean_size": 183.6}, "r²SCAN against HSE06": {"on_each_member's_sign": {"agree": 6, "disagree": 0}, "on_each_pair's_order": {"agree": 8, "disagree": 0, "too_close_to_tell": 7}, "mean_difference": -0.767, "mean_absolute_difference_as_percent_of_the_mean_size": 18.5, "mean_absolute_difference_in_changes_between_members_as_percent_of_their_mean_size": 59.3}}}, {"quantity": "the level −1/−2, in eV over the valence edge of amorphous La₂O₃", "methods_and_checks": ["Plane-wave PAW DFT, with waves that fade out about a cutoff of 510 eV and end at 561, the one k-point (¼, ¼, ¼) and 0.01 eV of Gaussian smearing. The meta-GGA r²SCAN and the screened hybrid HSE06 each relaxed all the atoms, at a fixed lattice. Each cell is a periodic stack of 200 to 350 atoms or so, and a charge's images are corrected for in a model of layered dielectrics. Each charge has the lowest form that a search found near that site with the charge kept at the defect. Where a level lies outside the stack's gap, one of its charges is only metastable, and may lie several eV over a form that gives its carrier to the bands. A layer's band edges are calculated apart, in the same functional on a k-mesh, and lined up by the potential at its inner atoms. They are the bulk material's, and lack a thin layer's confinement, though a monolayer's are those of the lone sheet. A crystal's have r²SCAN's shift from spin–orbit coupling, which nothing else has, and a glass's lie in the tails of its bands. Against 10 measured levels of dangling bonds at Si and SiC under SiO₂, HSE06 was 0.58 eV off on average (28% of the gap). That failed our check, as it did no better between like cases than predicting no change. On Si its +1/0 levels were on average 0.31 eV too low (28%), and its 0/−1 levels 0.13 eV too high (12%). On SiC those of a C adatom over a second-layer C, which may not be the measured centre, were 2.01 eV too high (62%). Against 46 measured levels of main-group defects in bulk crystals, placed in the middle of such stacks' channels, HSE06 gave a value for 43, and was 0.13 eV off on average (7% of the gap). That missed our marks, but beat predicting no change between like cases. Against 24 measured levels of transition metals placed likewise, HSE06 was 0.18 eV off on average (13% of the gap). That passed our check. Against 9 measured levels in insulators, which are less surely assigned, HSE06 gave a value for 7, and was 0.54 eV off on average (8% of the insulator's calculated gap), mostly too low. That missed our marks, but beat predicting no change between like cases. Against 36 measured valence offsets at insulators, HSE06 was 0.73 eV off on average (36% of their size), mostly too low. That missed our marks, but beat predicting no change between like cases. HSE06's isotropic hyperfine couplings were a median of 22% from 9 measured ones. That missed our marks, but beat predicting no change between like cases. No vacancy was annealed. An ionic glass can close up around an ionised one, so charge +2 may reach lower forms, which would raise its levels. In two bulk cells of amorphous IGZO, anneals gained 0.5 to 0.9 eV, though much of that may have been the glass's own ageing."], "members": [{"member": "5.2 Å into the amorphous HfO₂ from interface 2, amorphous La₂O₃ over amorphous HfO₂ (at O177, which was bonded to three Hf)", "note": "In HSE06 these atoms have left their sites in the clean stack, by up to 1.8 Å: in charge +2 and +1, Hf126. The energies and levels of such a charge include that rearrangement. In charge 0 the atoms ended in different forms in HSE06 and r²SCAN, so part of their difference is one of structure. In a cell of twice the area, charge 0 relaxed to other bonds, which is part of its change there. In HSE06's charge +2 the atoms that have moved or rebonded reach nearly or right across the cell, so that form may need its own periodic images. A cell of twice the area gave no check of it.", "HSE06": 4.31, "HISS": 4.88, "TASK": 3.89, "r²SCAN": 3.6}, {"member": "4.1 Å into the amorphous HfO₂ from interface 2, amorphous La₂O₃ over amorphous HfO₂ (at O203, which was bonded to three Hf)", "note": "In HSE06 these two charges are never the lowest together. In r²SCAN charge +2 lies 1.17 eV lower, by its relaxation alone, once the defect has moved to a site nearby, which isn't counted here.", "HSE06": 4.17, "HISS": 4.77, "TASK": 3.75, "r²SCAN": 3.47}, {"member": "3.2 Å into the amorphous HfO₂ from interface 2, amorphous La₂O₃ over amorphous HfO₂ (at O201, which was bonded to three Hf)", "note": "In charge +2, −1 and −2 the atoms ended in different forms in HSE06 and r²SCAN, so part of their difference is one of structure. A cell of twice the area moves HSE06's energy of charge +2 by +0.23 eV, so the values aren't converged to better than that.", "HSE06": 4.2, "HISS": 4.91, "TASK": 4.08, "r²SCAN": 3.62}, {"member": "2.2 Å into the amorphous HfO₂ from interface 2, amorphous La₂O₃ over amorphous HfO₂ (at O141, which was bonded to four Hf)", "note": "In HSE06 these two charges are never the lowest together. In HSE06's charge +2 every held start rebonded, so that the defect left the site at which it was made, or spread into the glass. A level to a charge that stayed includes that rearrangement, which needn't be undone when the carrier returns. In charge +2 and −2 the atoms ended in different forms in HSE06 and r²SCAN, so part of their difference is one of structure. In a cell of twice the area, charge +2 relaxed to other bonds, which is part of its change there.", "HSE06": 4.08, "HISS": 4.65, "TASK": 3.63, "r²SCAN": 3.37}, {"member": "0.4 Å into the amorphous HfO₂ from interface 2, amorphous La₂O₃ over amorphous HfO₂ (at O60, which was bonded to three Hf and one La)", "note": "In charge −2 the atoms ended in different forms in HSE06 and r²SCAN, so part of their difference is one of structure. In a cell of twice the area, charge +2 relaxed to other bonds, which is part of its change there. In HSE06's charge +1 and −2 the atoms that have moved or rebonded reach nearly or right across the cell, so that form may need its own periodic images. ", "HSE06": 4.28, "HISS": 4.93, "TASK": 3.94, "r²SCAN": 3.61}, {"member": "2.3 Å into the amorphous La₂O₃ from interface 2, amorphous La₂O₃ over amorphous HfO₂ (at O168, which was bonded to four La)", "note": "In HSE06 these two charges are never the lowest together. In r²SCAN the search found a lower electronic state for charge −2, whose energy is given without a relaxation of its own. In HSE06's charge +2 and 0 every held start rebonded, so that the defect left the site at which it was made, or spread into the glass. A level to a charge that stayed includes that rearrangement, which needn't be undone when the carrier returns. In HSE06's charge +2, −1 and −2 the atoms that have moved or rebonded reach nearly or right across the cell, so that form may need its own periodic images. A cell of twice the area gave no check of it.", "HSE06": 4.23, "HISS": 4.83, "TASK": 4.06, "r²SCAN": 3.68}], "agreement": {"margin": 0.05, "HISS against HSE06": {"on_each_member's_sign": {"agree": 6, "disagree": 0}, "on_each_pair's_order": {"agree": 8, "disagree": 0, "too_close_to_tell": 7}, "mean_difference": 0.617, "mean_absolute_difference_as_percent_of_the_mean_size": 14.6, "mean_absolute_difference_in_changes_between_members_as_percent_of_their_mean_size": 62.3}, "TASK against HSE06": {"on_each_member's_sign": {"agree": 6, "disagree": 0}, "on_each_pair's_order": {"agree": 8, "disagree": 3, "too_close_to_tell": 4}, "mean_difference": -0.32, "mean_absolute_difference_as_percent_of_the_mean_size": 7.6, "mean_absolute_difference_in_changes_between_members_as_percent_of_their_mean_size": 164.2}, "r²SCAN against HSE06": {"on_each_member's_sign": {"agree": 6, "disagree": 0}, "on_each_pair's_order": {"agree": 8, "disagree": 1, "too_close_to_tell": 6}, "mean_difference": -0.653, "mean_absolute_difference_as_percent_of_the_mean_size": 15.5, "mean_absolute_difference_in_changes_between_members_as_percent_of_their_mean_size": 80.8}}}, {"quantity": "the formation energy of charge +2, in eV, with atoms exchanged with their elements and the Fermi level at the valence edge of amorphous La₂O₃", "methods_and_checks": ["Plane-wave PAW DFT, with waves that fade out about a cutoff of 510 eV and end at 561, the one k-point (¼, ¼, ¼) and 0.01 eV of Gaussian smearing. The meta-GGA r²SCAN and the screened hybrid HSE06 each relaxed all the atoms, at a fixed lattice. Each cell is a periodic stack of 200 to 350 atoms or so, and a charge's images are corrected for in a model of layered dielectrics. Each charge has the lowest form that a search found near that site with the charge kept at the defect. Where a level lies outside the stack's gap, one of its charges is only metastable, and may lie several eV over a form that gives its carrier to the bands. A layer's band edges are calculated apart, in the same functional on a k-mesh, and lined up by the potential at its inner atoms. They are the bulk material's, and lack a thin layer's confinement, though a monolayer's are those of the lone sheet. A crystal's have r²SCAN's shift from spin–orbit coupling, which nothing else has, and a glass's lie in the tails of its bands. Against 10 measured levels of dangling bonds at Si and SiC under SiO₂, HSE06 was 0.58 eV off on average (28% of the gap). That failed our check, as it did no better between like cases than predicting no change. On Si its +1/0 levels were on average 0.31 eV too low (28%), and its 0/−1 levels 0.13 eV too high (12%). On SiC those of a C adatom over a second-layer C, which may not be the measured centre, were 2.01 eV too high (62%). Against 46 measured levels of main-group defects in bulk crystals, placed in the middle of such stacks' channels, HSE06 gave a value for 43, and was 0.13 eV off on average (7% of the gap). That missed our marks, but beat predicting no change between like cases. Against 24 measured levels of transition metals placed likewise, HSE06 was 0.18 eV off on average (13% of the gap). That passed our check. Against 9 measured levels in insulators, which are less surely assigned, HSE06 gave a value for 7, and was 0.54 eV off on average (8% of the insulator's calculated gap), mostly too low. That missed our marks, but beat predicting no change between like cases. Against 36 measured valence offsets at insulators, HSE06 was 0.73 eV off on average (36% of their size), mostly too low. That missed our marks, but beat predicting no change between like cases. HSE06's isotropic hyperfine couplings were a median of 22% from 9 measured ones. That missed our marks, but beat predicting no change between like cases. No vacancy was annealed. An ionic glass can close up around an ionised one, so charge +2 may reach lower forms, which would raise its levels. In two bulk cells of amorphous IGZO, anneals gained 0.5 to 0.9 eV, though much of that may have been the glass's own ageing."], "members": [{"member": "5.2 Å into the amorphous HfO₂ from interface 2, amorphous La₂O₃ over amorphous HfO₂ (at O177, which was bonded to three Hf)", "note": "In HSE06 these atoms have left their sites in the clean stack, by up to 1.8 Å: in charge +2 and +1, Hf126. The energies and levels of such a charge include that rearrangement. In charge 0 the atoms ended in different forms in HSE06 and r²SCAN, so part of their difference is one of structure. In a cell of twice the area, charge 0 relaxed to other bonds, which is part of its change there. In HSE06's charge +2 the atoms that have moved or rebonded reach nearly or right across the cell, so that form may need its own periodic images. A cell of twice the area gave no check of it.", "HSE06": -1.04, "HISS": -1.66, "r²SCAN": 0.63}, {"member": "4.1 Å into the amorphous HfO₂ from interface 2, amorphous La₂O₃ over amorphous HfO₂ (at O203, which was bonded to three Hf)", "note": "In r²SCAN charge +2 lies 1.17 eV lower, by its relaxation alone, once the defect has moved to a site nearby, which isn't counted here.", "HSE06": 0.41, "HISS": -0.16, "r²SCAN": 2.02}, {"member": "3.2 Å into the amorphous HfO₂ from interface 2, amorphous La₂O₃ over amorphous HfO₂ (at O201, which was bonded to three Hf)", "note": "In charge +2, −1 and −2 the atoms ended in different forms in HSE06 and r²SCAN, so part of their difference is one of structure. A cell of twice the area moves HSE06's energy of charge +2 by +0.23 eV, so the values aren't converged to better than that.", "HSE06": -0.74, "HISS": -1.38, "r²SCAN": 0.96}, {"member": "2.2 Å into the amorphous HfO₂ from interface 2, amorphous La₂O₃ over amorphous HfO₂ (at O141, which was bonded to four Hf)", "note": "In HSE06's charge +2 every held start rebonded, so that the defect left the site at which it was made, or spread into the glass. A level to a charge that stayed includes that rearrangement, which needn't be undone when the carrier returns. In charge +2 and −2 the atoms ended in different forms in HSE06 and r²SCAN, so part of their difference is one of structure. In a cell of twice the area, charge +2 relaxed to other bonds, which is part of its change there.", "HISS": -1.6, "r²SCAN": 0.77}, {"member": "1.2 Å into the amorphous HfO₂ from interface 2, amorphous La₂O₃ over amorphous HfO₂ (at O175, which was bonded to three Hf and one La)", "HSE06": -1.71, "HISS": -2.42, "r²SCAN": -0.07}, {"member": "0.4 Å into the amorphous HfO₂ from interface 2, amorphous La₂O₃ over amorphous HfO₂ (at O60, which was bonded to three Hf and one La)", "note": "In charge −2 the atoms ended in different forms in HSE06 and r²SCAN, so part of their difference is one of structure. In a cell of twice the area, charge +2 relaxed to other bonds, which is part of its change there. In HSE06's charge +1 and −2 the atoms that have moved or rebonded reach nearly or right across the cell, so that form may need its own periodic images. ", "HISS": -1.6, "r²SCAN": 0.82}, {"member": "0.4 Å into the amorphous La₂O₃ from interface 2, amorphous La₂O₃ over amorphous HfO₂ (at O161, which was bonded to three La and one Hf)", "note": "In HSE06's charge +2 every held start rebonded, so that the defect left the site at which it was made, or spread into the glass. A level to a charge that stayed includes that rearrangement, which needn't be undone when the carrier returns.", "HSE06": -0.71, "HISS": -1.41, "r²SCAN": 0.95}, {"member": "1.5 Å into the amorphous La₂O₃ from interface 2, amorphous La₂O₃ over amorphous HfO₂ (at O54, which was bonded to two La and one Hf)", "HSE06": -1.12, "HISS": -1.82, "r²SCAN": 0.62}, {"member": "2.3 Å into the amorphous La₂O₃ from interface 2, amorphous La₂O₃ over amorphous HfO₂ (at O168, which was bonded to four La)", "note": "In r²SCAN the search found a lower electronic state for charge −2, whose energy is given without a relaxation of its own. In HSE06's charge +2 and 0 every held start rebonded, so that the defect left the site at which it was made, or spread into the glass. A level to a charge that stayed includes that rearrangement, which needn't be undone when the carrier returns. In HSE06's charge +2, −1 and −2 the atoms that have moved or rebonded reach nearly or right across the cell, so that form may need its own periodic images. A cell of twice the area gave no check of it.", "HSE06": -1.37, "HISS": -2.14, "r²SCAN": 0.34}, {"member": "3.5 Å into the amorphous La₂O₃ from interface 2, amorphous La₂O₃ over amorphous HfO₂ (at O197, which was bonded to four La)", "note": "In HSE06 the search found a lower electronic state for charge 0, whose energy is given without a relaxation of its own. In r²SCAN the search found a lower electronic state for charge 0, whose energy is given without a relaxation of its own. In r²SCAN charge +2 lies 0.40 eV lower, by its relaxation alone, once the defect has moved to a site nearby, which isn't counted here. In HSE06 these atoms have left their sites in the clean stack, by up to 2.3 Å: in charge 0, O59. The energies and levels of such a charge include that rearrangement. In HSE06's charge 0 the stack has rebonded well beyond the defect, and an atom over 5 Å away has moved by over 1 Å. Its energy and levels include that rearrangement. In HSE06's charge +2 and 0 the atoms that have moved or rebonded reach nearly or right across the cell, so that form may need its own periodic images. ", "HSE06": -1.25, "HISS": -2.0, "r²SCAN": 0.43}, {"member": "4.5 Å into the amorphous La₂O₃ from interface 2, amorphous La₂O₃ over amorphous HfO₂ (at O159, which was bonded to four La)", "note": "In r²SCAN the search found a lower electronic state for charge 0, whose energy is given without a relaxation of its own. In charge +2 and +1 the atoms ended in different forms in HSE06 and r²SCAN, so part of their difference is one of structure. A cell of twice the area moves HSE06's energy of charge +2 by -0.20 eV, so the values aren't converged to better than that. In a cell of twice the area, charge +2 relaxed to other bonds, which is part of its change there.", "HSE06": -0.68, "HISS": -1.39}, {"member": "5.8 Å into the amorphous La₂O₃ from interface 2, amorphous La₂O₃ over amorphous HfO₂ (at O181, which was bonded to four La)", "note": "In HSE06 the search found a lower electronic state for charge 0, whose energy is given without a relaxation of its own. In r²SCAN the search found a lower electronic state for charge 0, whose energy is given without a relaxation of its own. In HSE06 these atoms have left their sites in the clean stack, by up to 2.0 Å: in charge 0, O47. The energies and levels of such a charge include that rearrangement. In HSE06's charge +2 and 0 the stack has rebonded well beyond the defect, and an atom over 5 Å away has moved by over 1 Å. Its energy and levels include that rearrangement. In HSE06's charge +2, +1 and 0 the atoms that have moved or rebonded reach nearly or right across the cell, so that form may need its own periodic images. ", "HSE06": -0.92, "HISS": -1.62, "r²SCAN": 0.74}]}, {"quantity": "the formation energy of charge +1, in eV, with atoms exchanged with their elements and the Fermi level at the valence edge of amorphous La₂O₃", "methods_and_checks": ["Plane-wave PAW DFT, with waves that fade out about a cutoff of 510 eV and end at 561, the one k-point (¼, ¼, ¼) and 0.01 eV of Gaussian smearing. The meta-GGA r²SCAN and the screened hybrid HSE06 each relaxed all the atoms, at a fixed lattice. Each cell is a periodic stack of 200 to 350 atoms or so, and a charge's images are corrected for in a model of layered dielectrics. Each charge has the lowest form that a search found near that site with the charge kept at the defect. Where a level lies outside the stack's gap, one of its charges is only metastable, and may lie several eV over a form that gives its carrier to the bands. A layer's band edges are calculated apart, in the same functional on a k-mesh, and lined up by the potential at its inner atoms. They are the bulk material's, and lack a thin layer's confinement, though a monolayer's are those of the lone sheet. A crystal's have r²SCAN's shift from spin–orbit coupling, which nothing else has, and a glass's lie in the tails of its bands. Against 10 measured levels of dangling bonds at Si and SiC under SiO₂, HSE06 was 0.58 eV off on average (28% of the gap). That failed our check, as it did no better between like cases than predicting no change. On Si its +1/0 levels were on average 0.31 eV too low (28%), and its 0/−1 levels 0.13 eV too high (12%). On SiC those of a C adatom over a second-layer C, which may not be the measured centre, were 2.01 eV too high (62%). Against 46 measured levels of main-group defects in bulk crystals, placed in the middle of such stacks' channels, HSE06 gave a value for 43, and was 0.13 eV off on average (7% of the gap). That missed our marks, but beat predicting no change between like cases. Against 24 measured levels of transition metals placed likewise, HSE06 was 0.18 eV off on average (13% of the gap). That passed our check. Against 9 measured levels in insulators, which are less surely assigned, HSE06 gave a value for 7, and was 0.54 eV off on average (8% of the insulator's calculated gap), mostly too low. That missed our marks, but beat predicting no change between like cases. Against 36 measured valence offsets at insulators, HSE06 was 0.73 eV off on average (36% of their size), mostly too low. That missed our marks, but beat predicting no change between like cases. HSE06's isotropic hyperfine couplings were a median of 22% from 9 measured ones. That missed our marks, but beat predicting no change between like cases. No vacancy was annealed. An ionic glass can close up around an ionised one, so charge +2 may reach lower forms, which would raise its levels. In two bulk cells of amorphous IGZO, anneals gained 0.5 to 0.9 eV, though much of that may have been the glass's own ageing."], "members": [{"member": "5.2 Å into the amorphous HfO₂ from interface 2, amorphous La₂O₃ over amorphous HfO₂ (at O177, which was bonded to three Hf)", "note": "In HSE06 these atoms have left their sites in the clean stack, by up to 1.8 Å: in charge +2 and +1, Hf126. The energies and levels of such a charge include that rearrangement. In charge 0 the atoms ended in different forms in HSE06 and r²SCAN, so part of their difference is one of structure. In a cell of twice the area, charge 0 relaxed to other bonds, which is part of its change there. In HSE06's charge +2 the atoms that have moved or rebonded reach nearly or right across the cell, so that form may need its own periodic images. A cell of twice the area gave no check of it.", "HSE06": 2.83, "HISS": 2.72, "r²SCAN": 3.76}, {"member": "4.1 Å into the amorphous HfO₂ from interface 2, amorphous La₂O₃ over amorphous HfO₂ (at O203, which was bonded to three Hf)", "note": "In r²SCAN charge +2 lies 1.17 eV lower, by its relaxation alone, once the defect has moved to a site nearby, which isn't counted here.", "HSE06": 3.26, "HISS": 3.18, "r²SCAN": 4.19}, {"member": "3.2 Å into the amorphous HfO₂ from interface 2, amorphous La₂O₃ over amorphous HfO₂ (at O201, which was bonded to three Hf)", "note": "In charge +2, −1 and −2 the atoms ended in different forms in HSE06 and r²SCAN, so part of their difference is one of structure. A cell of twice the area moves HSE06's energy of charge +2 by +0.23 eV, so the values aren't converged to better than that.", "HSE06": 2.73, "HISS": 2.63, "r²SCAN": 3.63}, {"member": "2.2 Å into the amorphous HfO₂ from interface 2, amorphous La₂O₃ over amorphous HfO₂ (at O141, which was bonded to four Hf)", "note": "In HSE06's charge +2 every held start rebonded, so that the defect left the site at which it was made, or spread into the glass. A level to a charge that stayed includes that rearrangement, which needn't be undone when the carrier returns. In charge +2 and −2 the atoms ended in different forms in HSE06 and r²SCAN, so part of their difference is one of structure. In a cell of twice the area, charge +2 relaxed to other bonds, which is part of its change there.", "HSE06": 3.02, "HISS": 2.89, "r²SCAN": 3.94}, {"member": "1.2 Å into the amorphous HfO₂ from interface 2, amorphous La₂O₃ over amorphous HfO₂ (at O175, which was bonded to three Hf and one La)", "HSE06": 2.4, "HISS": 2.24, "r²SCAN": 3.31}, {"member": "0.4 Å into the amorphous HfO₂ from interface 2, amorphous La₂O₃ over amorphous HfO₂ (at O60, which was bonded to three Hf and one La)", "note": "In charge −2 the atoms ended in different forms in HSE06 and r²SCAN, so part of their difference is one of structure. In a cell of twice the area, charge +2 relaxed to other bonds, which is part of its change there. In HSE06's charge +1 and −2 the atoms that have moved or rebonded reach nearly or right across the cell, so that form may need its own periodic images. ", "HSE06": 2.89, "HISS": 2.71, "r²SCAN": 3.92}, {"member": "0.4 Å into the amorphous La₂O₃ from interface 2, amorphous La₂O₃ over amorphous HfO₂ (at O161, which was bonded to three La and one Hf)", "note": "In HSE06's charge +2 every held start rebonded, so that the defect left the site at which it was made, or spread into the glass. A level to a charge that stayed includes that rearrangement, which needn't be undone when the carrier returns.", "HSE06": 2.58, "HISS": 2.38, "r²SCAN": 3.51}, {"member": "1.5 Å into the amorphous La₂O₃ from interface 2, amorphous La₂O₃ over amorphous HfO₂ (at O54, which was bonded to two La and one Hf)", "HSE06": 2.66, "HISS": 2.43, "r²SCAN": 3.58}, {"member": "2.3 Å into the amorphous La₂O₃ from interface 2, amorphous La₂O₃ over amorphous HfO₂ (at O168, which was bonded to four La)", "note": "In r²SCAN the search found a lower electronic state for charge −2, whose energy is given without a relaxation of its own. In HSE06's charge +2 and 0 every held start rebonded, so that the defect left the site at which it was made, or spread into the glass. A level to a charge that stayed includes that rearrangement, which needn't be undone when the carrier returns. In HSE06's charge +2, −1 and −2 the atoms that have moved or rebonded reach nearly or right across the cell, so that form may need its own periodic images. A cell of twice the area gave no check of it.", "HSE06": 2.2, "HISS": 1.92, "r²SCAN": 3.17}, {"member": "3.5 Å into the amorphous La₂O₃ from interface 2, amorphous La₂O₃ over amorphous HfO₂ (at O197, which was bonded to four La)", "note": "In HSE06 the search found a lower electronic state for charge 0, whose energy is given without a relaxation of its own. In r²SCAN the search found a lower electronic state for charge 0, whose energy is given without a relaxation of its own. In r²SCAN charge +2 lies 0.40 eV lower, by its relaxation alone, once the defect has moved to a site nearby, which isn't counted here. In HSE06 these atoms have left their sites in the clean stack, by up to 2.3 Å: in charge 0, O59. The energies and levels of such a charge include that rearrangement. In HSE06's charge 0 the stack has rebonded well beyond the defect, and an atom over 5 Å away has moved by over 1 Å. Its energy and levels include that rearrangement. In HSE06's charge +2 and 0 the atoms that have moved or rebonded reach nearly or right across the cell, so that form may need its own periodic images. ", "HSE06": 2.4, "HISS": 2.14, "r²SCAN": 3.3}, {"member": "4.5 Å into the amorphous La₂O₃ from interface 2, amorphous La₂O₃ over amorphous HfO₂ (at O159, which was bonded to four La)", "note": "In r²SCAN the search found a lower electronic state for charge 0, whose energy is given without a relaxation of its own. In charge +2 and +1 the atoms ended in different forms in HSE06 and r²SCAN, so part of their difference is one of structure. A cell of twice the area moves HSE06's energy of charge +2 by -0.20 eV, so the values aren't converged to better than that. In a cell of twice the area, charge +2 relaxed to other bonds, which is part of its change there.", "HSE06": 2.5, "HISS": 2.26, "r²SCAN": 3.47}, {"member": "5.8 Å into the amorphous La₂O₃ from interface 2, amorphous La₂O₃ over amorphous HfO₂ (at O181, which was bonded to four La)", "note": "In HSE06 the search found a lower electronic state for charge 0, whose energy is given without a relaxation of its own. In r²SCAN the search found a lower electronic state for charge 0, whose energy is given without a relaxation of its own. In HSE06 these atoms have left their sites in the clean stack, by up to 2.0 Å: in charge 0, O47. The energies and levels of such a charge include that rearrangement. In HSE06's charge +2 and 0 the stack has rebonded well beyond the defect, and an atom over 5 Å away has moved by over 1 Å. Its energy and levels include that rearrangement. In HSE06's charge +2, +1 and 0 the atoms that have moved or rebonded reach nearly or right across the cell, so that form may need its own periodic images. ", "HSE06": 2.42, "HISS": 2.17, "r²SCAN": 3.33}], "agreement": {"margin": 0.05, "all methods": {"on_each_member's_sign": {"agree": 12, "disagree": 0}, "on_each_pair's_order": {"agree": 57, "disagree": 0, "too_close_to_tell": 9}}, "HISS against HSE06": {"on_each_member's_sign": {"agree": 12, "disagree": 0}, "on_each_pair's_order": {"agree": 60, "disagree": 0, "too_close_to_tell": 6}, "mean_difference": -0.185, "mean_absolute_difference_as_percent_of_the_mean_size": 7.0, "mean_absolute_difference_in_changes_between_members_as_percent_of_their_mean_size": 23.0}, "r²SCAN against HSE06": {"on_each_member's_sign": {"agree": 12, "disagree": 0}, "on_each_pair's_order": {"agree": 60, "disagree": 0, "too_close_to_tell": 6}, "mean_difference": 0.935, "mean_absolute_difference_as_percent_of_the_mean_size": 35.2, "mean_absolute_difference_in_changes_between_members_as_percent_of_their_mean_size": 11.2}}}, {"quantity": "the formation energy of charge 0, in eV, with atoms exchanged with their elements", "methods_and_checks": ["Plane-wave PAW DFT, with waves that fade out about a cutoff of 510 eV and end at 561, the one k-point (¼, ¼, ¼) and 0.01 eV of Gaussian smearing. The meta-GGA r²SCAN and the screened hybrid HSE06 each relaxed all the atoms, at a fixed lattice. Each cell is a periodic stack of 200 to 350 atoms or so, and a charge's images are corrected for in a model of layered dielectrics. Each charge has the lowest form that a search found near that site with the charge kept at the defect. Where a level lies outside the stack's gap, one of its charges is only metastable, and may lie several eV over a form that gives its carrier to the bands. A layer's band edges are calculated apart, in the same functional on a k-mesh, and lined up by the potential at its inner atoms. They are the bulk material's, and lack a thin layer's confinement, though a monolayer's are those of the lone sheet. A crystal's have r²SCAN's shift from spin–orbit coupling, which nothing else has, and a glass's lie in the tails of its bands. Against 10 measured levels of dangling bonds at Si and SiC under SiO₂, HSE06 was 0.58 eV off on average (28% of the gap). That failed our check, as it did no better between like cases than predicting no change. On Si its +1/0 levels were on average 0.31 eV too low (28%), and its 0/−1 levels 0.13 eV too high (12%). On SiC those of a C adatom over a second-layer C, which may not be the measured centre, were 2.01 eV too high (62%). Against 46 measured levels of main-group defects in bulk crystals, placed in the middle of such stacks' channels, HSE06 gave a value for 43, and was 0.13 eV off on average (7% of the gap). That missed our marks, but beat predicting no change between like cases. Against 24 measured levels of transition metals placed likewise, HSE06 was 0.18 eV off on average (13% of the gap). That passed our check. Against 9 measured levels in insulators, which are less surely assigned, HSE06 gave a value for 7, and was 0.54 eV off on average (8% of the insulator's calculated gap), mostly too low. That missed our marks, but beat predicting no change between like cases. Against 36 measured valence offsets at insulators, HSE06 was 0.73 eV off on average (36% of their size), mostly too low. That missed our marks, but beat predicting no change between like cases. HSE06's isotropic hyperfine couplings were a median of 22% from 9 measured ones. That missed our marks, but beat predicting no change between like cases. No vacancy was annealed. An ionic glass can close up around an ionised one, so charge +2 may reach lower forms, which would raise its levels. In two bulk cells of amorphous IGZO, anneals gained 0.5 to 0.9 eV, though much of that may have been the glass's own ageing."], "members": [{"member": "5.2 Å into the amorphous HfO₂ from interface 2, amorphous La₂O₃ over amorphous HfO₂ (at O177, which was bonded to three Hf)", "note": "In HSE06 these atoms have left their sites in the clean stack, by up to 1.8 Å: in charge +2 and +1, Hf126. The energies and levels of such a charge include that rearrangement. In charge 0 the atoms ended in different forms in HSE06 and r²SCAN, so part of their difference is one of structure. In a cell of twice the area, charge 0 relaxed to other bonds, which is part of its change there. In HSE06's charge +2 the atoms that have moved or rebonded reach nearly or right across the cell, so that form may need its own periodic images. A cell of twice the area gave no check of it.", "HSE06": 6.26, "HISS": 6.62, "r²SCAN": 6.55}, {"member": "4.1 Å into the amorphous HfO₂ from interface 2, amorphous La₂O₃ over amorphous HfO₂ (at O203, which was bonded to three Hf)", "note": "In r²SCAN charge +2 lies 1.17 eV lower, by its relaxation alone, once the defect has moved to a site nearby, which isn't counted here.", "HSE06": 6.41, "HISS": 6.84, "r²SCAN": 6.68}, {"member": "3.2 Å into the amorphous HfO₂ from interface 2, amorphous La₂O₃ over amorphous HfO₂ (at O201, which was bonded to three Hf)", "note": "In charge +2, −1 and −2 the atoms ended in different forms in HSE06 and r²SCAN, so part of their difference is one of structure. A cell of twice the area moves HSE06's energy of charge +2 by +0.23 eV, so the values aren't converged to better than that.", "HSE06": 6.19, "HISS": 6.59, "r²SCAN": 6.45}, {"member": "2.2 Å into the amorphous HfO₂ from interface 2, amorphous La₂O₃ over amorphous HfO₂ (at O141, which was bonded to four Hf)", "note": "In HSE06's charge +2 every held start rebonded, so that the defect left the site at which it was made, or spread into the glass. A level to a charge that stayed includes that rearrangement, which needn't be undone when the carrier returns. In charge +2 and −2 the atoms ended in different forms in HSE06 and r²SCAN, so part of their difference is one of structure. In a cell of twice the area, charge +2 relaxed to other bonds, which is part of its change there.", "HSE06": 6.25, "HISS": 6.67, "r²SCAN": 6.53}, {"member": "1.2 Å into the amorphous HfO₂ from interface 2, amorphous La₂O₃ over amorphous HfO₂ (at O175, which was bonded to three Hf and one La)", "HSE06": 6.26, "HISS": 6.66, "r²SCAN": 6.52}, {"member": "0.4 Å into the amorphous HfO₂ from interface 2, amorphous La₂O₃ over amorphous HfO₂ (at O60, which was bonded to three Hf and one La)", "note": "In charge −2 the atoms ended in different forms in HSE06 and r²SCAN, so part of their difference is one of structure. In a cell of twice the area, charge +2 relaxed to other bonds, which is part of its change there. In HSE06's charge +1 and −2 the atoms that have moved or rebonded reach nearly or right across the cell, so that form may need its own periodic images. ", "HSE06": 6.4, "HISS": 6.8, "r²SCAN": 6.7}, {"member": "0.4 Å into the amorphous La₂O₃ from interface 2, amorphous La₂O₃ over amorphous HfO₂ (at O161, which was bonded to three La and one Hf)", "note": "In HSE06's charge +2 every held start rebonded, so that the defect left the site at which it was made, or spread into the glass. A level to a charge that stayed includes that rearrangement, which needn't be undone when the carrier returns.", "HSE06": 6.39, "HISS": 6.74, "r²SCAN": 6.65}, {"member": "1.5 Å into the amorphous La₂O₃ from interface 2, amorphous La₂O₃ over amorphous HfO₂ (at O54, which was bonded to two La and one Hf)", "HSE06": 6.65, "HISS": 6.9, "r²SCAN": 6.97}, {"member": "2.3 Å into the amorphous La₂O₃ from interface 2, amorphous La₂O₃ over amorphous HfO₂ (at O168, which was bonded to four La)", "note": "In r²SCAN the search found a lower electronic state for charge −2, whose energy is given without a relaxation of its own. In HSE06's charge +2 and 0 every held start rebonded, so that the defect left the site at which it was made, or spread into the glass. A level to a charge that stayed includes that rearrangement, which needn't be undone when the carrier returns. In HSE06's charge +2, −1 and −2 the atoms that have moved or rebonded reach nearly or right across the cell, so that form may need its own periodic images. A cell of twice the area gave no check of it.", "HSE06": 6.0, "HISS": 6.27, "r²SCAN": 6.25}, {"member": "3.5 Å into the amorphous La₂O₃ from interface 2, amorphous La₂O₃ over amorphous HfO₂ (at O197, which was bonded to four La)", "note": "In HSE06 the search found a lower electronic state for charge 0, whose energy is given without a relaxation of its own. In r²SCAN the search found a lower electronic state for charge 0, whose energy is given without a relaxation of its own. In r²SCAN charge +2 lies 0.40 eV lower, by its relaxation alone, once the defect has moved to a site nearby, which isn't counted here. In HSE06 these atoms have left their sites in the clean stack, by up to 2.3 Å: in charge 0, O59. The energies and levels of such a charge include that rearrangement. In HSE06's charge 0 the stack has rebonded well beyond the defect, and an atom over 5 Å away has moved by over 1 Å. Its energy and levels include that rearrangement. In HSE06's charge +2 and 0 the atoms that have moved or rebonded reach nearly or right across the cell, so that form may need its own periodic images. ", "HSE06": 6.1, "HISS": 6.32, "r²SCAN": 6.41}, {"member": "4.5 Å into the amorphous La₂O₃ from interface 2, amorphous La₂O₃ over amorphous HfO₂ (at O159, which was bonded to four La)", "note": "In r²SCAN the search found a lower electronic state for charge 0, whose energy is given without a relaxation of its own. In charge +2 and +1 the atoms ended in different forms in HSE06 and r²SCAN, so part of their difference is one of structure. A cell of twice the area moves HSE06's energy of charge +2 by -0.20 eV, so the values aren't converged to better than that. In a cell of twice the area, charge +2 relaxed to other bonds, which is part of its change there.", "HSE06": 6.54, "HISS": 6.78, "r²SCAN": 6.87}, {"member": "5.8 Å into the amorphous La₂O₃ from interface 2, amorphous La₂O₃ over amorphous HfO₂ (at O181, which was bonded to four La)", "note": "In HSE06 the search found a lower electronic state for charge 0, whose energy is given without a relaxation of its own. In r²SCAN the search found a lower electronic state for charge 0, whose energy is given without a relaxation of its own. In HSE06 these atoms have left their sites in the clean stack, by up to 2.0 Å: in charge 0, O47. The energies and levels of such a charge include that rearrangement. In HSE06's charge +2 and 0 the stack has rebonded well beyond the defect, and an atom over 5 Å away has moved by over 1 Å. Its energy and levels include that rearrangement. In HSE06's charge +2, +1 and 0 the atoms that have moved or rebonded reach nearly or right across the cell, so that form may need its own periodic images. ", "HSE06": 6.14, "HISS": 6.38, "r²SCAN": 6.39}], "agreement": {"margin": 0.05, "all methods": {"on_each_member's_sign": {"agree": 12, "disagree": 0}, "on_each_pair's_order": {"agree": 52, "disagree": 1, "too_close_to_tell": 13}}, "HISS against HSE06": {"on_each_member's_sign": {"agree": 12, "disagree": 0}, "on_each_pair's_order": {"agree": 53, "disagree": 1, "too_close_to_tell": 12}, "mean_difference": 0.332, "mean_absolute_difference_as_percent_of_the_mean_size": 5.3, "mean_absolute_difference_in_changes_between_members_as_percent_of_their_mean_size": 42.8}, "r²SCAN against HSE06": {"on_each_member's_sign": {"agree": 12, "disagree": 0}, "on_each_pair's_order": {"agree": 57, "disagree": 0, "too_close_to_tell": 9}, "mean_difference": 0.282, "mean_absolute_difference_as_percent_of_the_mean_size": 4.5, "mean_absolute_difference_in_changes_between_members_as_percent_of_their_mean_size": 14.9}}}, {"quantity": "the formation energy of charge −1, in eV, with atoms exchanged with their elements and the Fermi level at the valence edge of amorphous La₂O₃", "methods_and_checks": ["Plane-wave PAW DFT, with waves that fade out about a cutoff of 510 eV and end at 561, the one k-point (¼, ¼, ¼) and 0.01 eV of Gaussian smearing. The meta-GGA r²SCAN and the screened hybrid HSE06 each relaxed all the atoms, at a fixed lattice. Each cell is a periodic stack of 200 to 350 atoms or so, and a charge's images are corrected for in a model of layered dielectrics. Each charge has the lowest form that a search found near that site with the charge kept at the defect. Where a level lies outside the stack's gap, one of its charges is only metastable, and may lie several eV over a form that gives its carrier to the bands. A layer's band edges are calculated apart, in the same functional on a k-mesh, and lined up by the potential at its inner atoms. They are the bulk material's, and lack a thin layer's confinement, though a monolayer's are those of the lone sheet. A crystal's have r²SCAN's shift from spin–orbit coupling, which nothing else has, and a glass's lie in the tails of its bands. Against 10 measured levels of dangling bonds at Si and SiC under SiO₂, HSE06 was 0.58 eV off on average (28% of the gap). That failed our check, as it did no better between like cases than predicting no change. On Si its +1/0 levels were on average 0.31 eV too low (28%), and its 0/−1 levels 0.13 eV too high (12%). On SiC those of a C adatom over a second-layer C, which may not be the measured centre, were 2.01 eV too high (62%). Against 46 measured levels of main-group defects in bulk crystals, placed in the middle of such stacks' channels, HSE06 gave a value for 43, and was 0.13 eV off on average (7% of the gap). That missed our marks, but beat predicting no change between like cases. Against 24 measured levels of transition metals placed likewise, HSE06 was 0.18 eV off on average (13% of the gap). That passed our check. Against 9 measured levels in insulators, which are less surely assigned, HSE06 gave a value for 7, and was 0.54 eV off on average (8% of the insulator's calculated gap), mostly too low. That missed our marks, but beat predicting no change between like cases. Against 36 measured valence offsets at insulators, HSE06 was 0.73 eV off on average (36% of their size), mostly too low. That missed our marks, but beat predicting no change between like cases. HSE06's isotropic hyperfine couplings were a median of 22% from 9 measured ones. That missed our marks, but beat predicting no change between like cases. No vacancy was annealed. An ionic glass can close up around an ionised one, so charge +2 may reach lower forms, which would raise its levels. In two bulk cells of amorphous IGZO, anneals gained 0.5 to 0.9 eV, though much of that may have been the glass's own ageing."], "members": [{"member": "5.2 Å into the amorphous HfO₂ from interface 2, amorphous La₂O₃ over amorphous HfO₂ (at O177, which was bonded to three Hf)", "note": "In HSE06 these atoms have left their sites in the clean stack, by up to 1.8 Å: in charge +2 and +1, Hf126. The energies and levels of such a charge include that rearrangement. In charge 0 the atoms ended in different forms in HSE06 and r²SCAN, so part of their difference is one of structure. In a cell of twice the area, charge 0 relaxed to other bonds, which is part of its change there. In HSE06's charge +2 the atoms that have moved or rebonded reach nearly or right across the cell, so that form may need its own periodic images. A cell of twice the area gave no check of it.", "HSE06": 10.34, "HISS": 11.27, "r²SCAN": 9.9}, {"member": "4.1 Å into the amorphous HfO₂ from interface 2, amorphous La₂O₃ over amorphous HfO₂ (at O203, which was bonded to three Hf)", "note": "In r²SCAN charge +2 lies 1.17 eV lower, by its relaxation alone, once the defect has moved to a site nearby, which isn't counted here.", "HSE06": 10.66, "HISS": 11.67, "r²SCAN": 10.17}, {"member": "3.2 Å into the amorphous HfO₂ from interface 2, amorphous La₂O₃ over amorphous HfO₂ (at O201, which was bonded to three Hf)", "note": "In charge +2, −1 and −2 the atoms ended in different forms in HSE06 and r²SCAN, so part of their difference is one of structure. A cell of twice the area moves HSE06's energy of charge +2 by +0.23 eV, so the values aren't converged to better than that.", "HSE06": 10.23, "HISS": 11.17, "r²SCAN": 9.8}, {"member": "2.2 Å into the amorphous HfO₂ from interface 2, amorphous La₂O₃ over amorphous HfO₂ (at O141, which was bonded to four Hf)", "note": "In HSE06's charge +2 every held start rebonded, so that the defect left the site at which it was made, or spread into the glass. A level to a charge that stayed includes that rearrangement, which needn't be undone when the carrier returns. In charge +2 and −2 the atoms ended in different forms in HSE06 and r²SCAN, so part of their difference is one of structure. In a cell of twice the area, charge +2 relaxed to other bonds, which is part of its change there.", "HSE06": 10.33, "HISS": 11.31, "r²SCAN": 9.85}, {"member": "0.4 Å into the amorphous HfO₂ from interface 2, amorphous La₂O₃ over amorphous HfO₂ (at O60, which was bonded to three Hf and one La)", "note": "In charge −2 the atoms ended in different forms in HSE06 and r²SCAN, so part of their difference is one of structure. In a cell of twice the area, charge +2 relaxed to other bonds, which is part of its change there. In HSE06's charge +1 and −2 the atoms that have moved or rebonded reach nearly or right across the cell, so that form may need its own periodic images. ", "HSE06": 10.56, "HISS": 11.56, "r²SCAN": 10.09}, {"member": "2.3 Å into the amorphous La₂O₃ from interface 2, amorphous La₂O₃ over amorphous HfO₂ (at O168, which was bonded to four La)", "note": "In r²SCAN the search found a lower electronic state for charge −2, whose energy is given without a relaxation of its own. In HSE06's charge +2 and 0 every held start rebonded, so that the defect left the site at which it was made, or spread into the glass. A level to a charge that stayed includes that rearrangement, which needn't be undone when the carrier returns. In HSE06's charge +2, −1 and −2 the atoms that have moved or rebonded reach nearly or right across the cell, so that form may need its own periodic images. A cell of twice the area gave no check of it.", "HSE06": 10.31, "HISS": 11.08, "r²SCAN": 9.67}], "agreement": {"margin": 0.05, "all methods": {"on_each_member's_sign": {"agree": 6, "disagree": 0}, "on_each_pair's_order": {"agree": 10, "disagree": 1, "too_close_to_tell": 4}}, "HISS against HSE06": {"on_each_member's_sign": {"agree": 6, "disagree": 0}, "on_each_pair's_order": {"agree": 11, "disagree": 1, "too_close_to_tell": 3}, "mean_difference": 0.938, "mean_absolute_difference_as_percent_of_the_mean_size": 9.0, "mean_absolute_difference_in_changes_between_members_as_percent_of_their_mean_size": 49.8}, "r²SCAN against HSE06": {"on_each_member's_sign": {"agree": 6, "disagree": 0}, "on_each_pair's_order": {"agree": 10, "disagree": 1, "too_close_to_tell": 4}, "mean_difference": -0.492, "mean_absolute_difference_as_percent_of_the_mean_size": 4.7, "mean_absolute_difference_in_changes_between_members_as_percent_of_their_mean_size": 41.6}}}, {"quantity": "the formation energy of charge −2, in eV, with atoms exchanged with their elements and the Fermi level at the valence edge of amorphous La₂O₃", "methods_and_checks": ["Plane-wave PAW DFT, with waves that fade out about a cutoff of 510 eV and end at 561, the one k-point (¼, ¼, ¼) and 0.01 eV of Gaussian smearing. The meta-GGA r²SCAN and the screened hybrid HSE06 each relaxed all the atoms, at a fixed lattice. Each cell is a periodic stack of 200 to 350 atoms or so, and a charge's images are corrected for in a model of layered dielectrics. Each charge has the lowest form that a search found near that site with the charge kept at the defect. Where a level lies outside the stack's gap, one of its charges is only metastable, and may lie several eV over a form that gives its carrier to the bands. A layer's band edges are calculated apart, in the same functional on a k-mesh, and lined up by the potential at its inner atoms. They are the bulk material's, and lack a thin layer's confinement, though a monolayer's are those of the lone sheet. A crystal's have r²SCAN's shift from spin–orbit coupling, which nothing else has, and a glass's lie in the tails of its bands. Against 10 measured levels of dangling bonds at Si and SiC under SiO₂, HSE06 was 0.58 eV off on average (28% of the gap). That failed our check, as it did no better between like cases than predicting no change. On Si its +1/0 levels were on average 0.31 eV too low (28%), and its 0/−1 levels 0.13 eV too high (12%). On SiC those of a C adatom over a second-layer C, which may not be the measured centre, were 2.01 eV too high (62%). Against 46 measured levels of main-group defects in bulk crystals, placed in the middle of such stacks' channels, HSE06 gave a value for 43, and was 0.13 eV off on average (7% of the gap). That missed our marks, but beat predicting no change between like cases. Against 24 measured levels of transition metals placed likewise, HSE06 was 0.18 eV off on average (13% of the gap). That passed our check. Against 9 measured levels in insulators, which are less surely assigned, HSE06 gave a value for 7, and was 0.54 eV off on average (8% of the insulator's calculated gap), mostly too low. That missed our marks, but beat predicting no change between like cases. Against 36 measured valence offsets at insulators, HSE06 was 0.73 eV off on average (36% of their size), mostly too low. That missed our marks, but beat predicting no change between like cases. HSE06's isotropic hyperfine couplings were a median of 22% from 9 measured ones. That missed our marks, but beat predicting no change between like cases. No vacancy was annealed. An ionic glass can close up around an ionised one, so charge +2 may reach lower forms, which would raise its levels. In two bulk cells of amorphous IGZO, anneals gained 0.5 to 0.9 eV, though much of that may have been the glass's own ageing."], "members": [{"member": "5.2 Å into the amorphous HfO₂ from interface 2, amorphous La₂O₃ over amorphous HfO₂ (at O177, which was bonded to three Hf)", "note": "In HSE06 these atoms have left their sites in the clean stack, by up to 1.8 Å: in charge +2 and +1, Hf126. The energies and levels of such a charge include that rearrangement. In charge 0 the atoms ended in different forms in HSE06 and r²SCAN, so part of their difference is one of structure. In a cell of twice the area, charge 0 relaxed to other bonds, which is part of its change there. In HSE06's charge +2 the atoms that have moved or rebonded reach nearly or right across the cell, so that form may need its own periodic images. A cell of twice the area gave no check of it.", "HSE06": 14.65, "HISS": 16.15, "r²SCAN": 13.5}, {"member": "4.1 Å into the amorphous HfO₂ from interface 2, amorphous La₂O₃ over amorphous HfO₂ (at O203, which was bonded to three Hf)", "note": "In r²SCAN charge +2 lies 1.17 eV lower, by its relaxation alone, once the defect has moved to a site nearby, which isn't counted here.", "HSE06": 14.83, "HISS": 16.44, "r²SCAN": 13.63}, {"member": "3.2 Å into the amorphous HfO₂ from interface 2, amorphous La₂O₃ over amorphous HfO₂ (at O201, which was bonded to three Hf)", "note": "In charge +2, −1 and −2 the atoms ended in different forms in HSE06 and r²SCAN, so part of their difference is one of structure. A cell of twice the area moves HSE06's energy of charge +2 by +0.23 eV, so the values aren't converged to better than that.", "HSE06": 14.43, "HISS": 16.08, "r²SCAN": 13.42}, {"member": "2.2 Å into the amorphous HfO₂ from interface 2, amorphous La₂O₃ over amorphous HfO₂ (at O141, which was bonded to four Hf)", "note": "In HSE06's charge +2 every held start rebonded, so that the defect left the site at which it was made, or spread into the glass. A level to a charge that stayed includes that rearrangement, which needn't be undone when the carrier returns. In charge +2 and −2 the atoms ended in different forms in HSE06 and r²SCAN, so part of their difference is one of structure. In a cell of twice the area, charge +2 relaxed to other bonds, which is part of its change there.", "HSE06": 14.4, "HISS": 15.96, "r²SCAN": 13.22}, {"member": "0.4 Å into the amorphous HfO₂ from interface 2, amorphous La₂O₃ over amorphous HfO₂ (at O60, which was bonded to three Hf and one La)", "note": "In charge −2 the atoms ended in different forms in HSE06 and r²SCAN, so part of their difference is one of structure. In a cell of twice the area, charge +2 relaxed to other bonds, which is part of its change there. In HSE06's charge +1 and −2 the atoms that have moved or rebonded reach nearly or right across the cell, so that form may need its own periodic images. ", "HSE06": 14.84, "HISS": 16.49, "r²SCAN": 13.7}, {"member": "2.3 Å into the amorphous La₂O₃ from interface 2, amorphous La₂O₃ over amorphous HfO₂ (at O168, which was bonded to four La)", "note": "In r²SCAN the search found a lower electronic state for charge −2, whose energy is given without a relaxation of its own. In HSE06's charge +2 and 0 every held start rebonded, so that the defect left the site at which it was made, or spread into the glass. A level to a charge that stayed includes that rearrangement, which needn't be undone when the carrier returns. In HSE06's charge +2, −1 and −2 the atoms that have moved or rebonded reach nearly or right across the cell, so that form may need its own periodic images. A cell of twice the area gave no check of it.", "HSE06": 14.54, "HISS": 15.91, "r²SCAN": 13.35}], "agreement": {"margin": 0.05, "all methods": {"on_each_member's_sign": {"agree": 6, "disagree": 0}, "on_each_pair's_order": {"agree": 11, "disagree": 1, "too_close_to_tell": 3}}, "HISS against HSE06": {"on_each_member's_sign": {"agree": 6, "disagree": 0}, "on_each_pair's_order": {"agree": 11, "disagree": 1, "too_close_to_tell": 3}, "mean_difference": 1.56, "mean_absolute_difference_as_percent_of_the_mean_size": 10.7, "mean_absolute_difference_in_changes_between_members_as_percent_of_their_mean_size": 54.1}, "r²SCAN against HSE06": {"on_each_member's_sign": {"agree": 6, "disagree": 0}, "on_each_pair's_order": {"agree": 12, "disagree": 1, "too_close_to_tell": 2}, "mean_difference": -1.14, "mean_absolute_difference_as_percent_of_the_mean_size": 7.8, "mean_absolute_difference_in_changes_between_members_as_percent_of_their_mean_size": 32.2}}}, {"quantity": "the level 0/−2, in eV over the valence edge of amorphous La₂O₃", "methods_and_checks": ["Plane-wave PAW DFT, with waves that fade out about a cutoff of 510 eV and end at 561, the one k-point (¼, ¼, ¼) and 0.01 eV of Gaussian smearing. The meta-GGA r²SCAN and the screened hybrid HSE06 each relaxed all the atoms, at a fixed lattice. Each cell is a periodic stack of 200 to 350 atoms or so, and a charge's images are corrected for in a model of layered dielectrics. Each charge has the lowest form that a search found near that site with the charge kept at the defect. Where a level lies outside the stack's gap, one of its charges is only metastable, and may lie several eV over a form that gives its carrier to the bands. A layer's band edges are calculated apart, in the same functional on a k-mesh, and lined up by the potential at its inner atoms. They are the bulk material's, and lack a thin layer's confinement, though a monolayer's are those of the lone sheet. A crystal's have r²SCAN's shift from spin–orbit coupling, which nothing else has, and a glass's lie in the tails of its bands. Against 10 measured levels of dangling bonds at Si and SiC under SiO₂, HSE06 was 0.58 eV off on average (28% of the gap). That failed our check, as it did no better between like cases than predicting no change. On Si its +1/0 levels were on average 0.31 eV too low (28%), and its 0/−1 levels 0.13 eV too high (12%). On SiC those of a C adatom over a second-layer C, which may not be the measured centre, were 2.01 eV too high (62%). Against 46 measured levels of main-group defects in bulk crystals, placed in the middle of such stacks' channels, HSE06 gave a value for 43, and was 0.13 eV off on average (7% of the gap). That missed our marks, but beat predicting no change between like cases. Against 24 measured levels of transition metals placed likewise, HSE06 was 0.18 eV off on average (13% of the gap). That passed our check. Against 9 measured levels in insulators, which are less surely assigned, HSE06 gave a value for 7, and was 0.54 eV off on average (8% of the insulator's calculated gap), mostly too low. That missed our marks, but beat predicting no change between like cases. Against 36 measured valence offsets at insulators, HSE06 was 0.73 eV off on average (36% of their size), mostly too low. That missed our marks, but beat predicting no change between like cases. HSE06's isotropic hyperfine couplings were a median of 22% from 9 measured ones. That missed our marks, but beat predicting no change between like cases. No vacancy was annealed. An ionic glass can close up around an ionised one, so charge +2 may reach lower forms, which would raise its levels. In two bulk cells of amorphous IGZO, anneals gained 0.5 to 0.9 eV, though much of that may have been the glass's own ageing."], "members": [{"member": "4.1 Å into the amorphous HfO₂ from interface 2, amorphous La₂O₃ over amorphous HfO₂ (at O203, which was bonded to three Hf)", "note": "In r²SCAN charge +2 lies 1.17 eV lower, by its relaxation alone, once the defect has moved to a site nearby, which isn't counted here.", "HSE06": 4.21, "HISS": 4.8, "TASK": 3.82, "r²SCAN": 3.48}, {"member": "2.2 Å into the amorphous HfO₂ from interface 2, amorphous La₂O₃ over amorphous HfO₂ (at O141, which was bonded to four Hf)", "note": "In HSE06's charge +2 every held start rebonded, so that the defect left the site at which it was made, or spread into the glass. A level to a charge that stayed includes that rearrangement, which needn't be undone when the carrier returns. In charge +2 and −2 the atoms ended in different forms in HSE06 and r²SCAN, so part of their difference is one of structure. In a cell of twice the area, charge +2 relaxed to other bonds, which is part of its change there.", "HSE06": 4.08, "HISS": 4.64, "TASK": 3.6, "r²SCAN": 3.34}, {"member": "2.3 Å into the amorphous La₂O₃ from interface 2, amorphous La₂O₃ over amorphous HfO₂ (at O168, which was bonded to four La)", "note": "In r²SCAN the search found a lower electronic state for charge −2, whose energy is given without a relaxation of its own. In HSE06's charge +2 and 0 every held start rebonded, so that the defect left the site at which it was made, or spread into the glass. A level to a charge that stayed includes that rearrangement, which needn't be undone when the carrier returns. In HSE06's charge +2, −1 and −2 the atoms that have moved or rebonded reach nearly or right across the cell, so that form may need its own periodic images. A cell of twice the area gave no check of it.", "HSE06": 4.27, "HISS": 4.82, "TASK": 4.09, "r²SCAN": 3.55}], "agreement": {"margin": 0.05, "HISS against HSE06": {"on_each_member's_sign": {"agree": 3, "disagree": 0}, "on_each_pair's_order": {"agree": 2, "disagree": 0, "too_close_to_tell": 1}, "mean_difference": 0.567, "mean_absolute_difference_as_percent_of_the_mean_size": 13.5, "mean_absolute_difference_in_changes_between_members_as_percent_of_their_mean_size": 21.1}, "TASK against HSE06": {"on_each_member's_sign": {"agree": 3, "disagree": 0}, "on_each_pair's_order": {"agree": 3, "disagree": 0}, "mean_difference": -0.35, "mean_absolute_difference_as_percent_of_the_mean_size": 8.4, "mean_absolute_difference_in_changes_between_members_as_percent_of_their_mean_size": 157.9}, "r²SCAN against HSE06": {"on_each_member's_sign": {"agree": 3, "disagree": 0}, "on_each_pair's_order": {"agree": 3, "disagree": 0}, "mean_difference": -0.73, "mean_absolute_difference_as_percent_of_the_mean_size": 17.4, "mean_absolute_difference_in_changes_between_members_as_percent_of_their_mean_size": 10.5}}}]}